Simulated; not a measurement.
{"formula": "Ni5Cu2SiB2", "space_group": "P4/mbm", "property": "orbital make-up of the electronic states", "method": {"name": "r²SCAN, with Löwdin's projections of the states", "program": "our DFT code", "known_error": "In our tests on 61 crystals, our DFT code and VASP agreed within 0.05 eV on a centre and 1 point on a share nine times in ten, but another choice of orbitals often changes a share by 10 to 60% of itself, and typically moves a centre by 0.1 eV, or by 0.3 for an early metal's d and 0.7 for a metal's p."}, "notes": ["Our DFT code projects the states on free atoms' orbitals, made orthogonal by Löwdin's method, and our own script averages over energy, so counts and shares are approximate.", "A shell's centre is the mean energy of the middle 80% of its filled states, over all its element's atoms, and its marks are the means around their 10% and 90% points. Its count includes its share of the bonds, so a formally empty shell has one too.", "Energies are from the Fermi level, and states are counted down to −12 eV, or −17 for Si 3p and B 2p. A shell may have gaps between its marks, so its centre is a mean and needn't be a level. Weight in a distant band can pull a mark far out, and the centre too.", "Densities of states are of both spins, and are converged to about 5%, except beside narrow peaks and in dips. Those at the Fermi level are averaged over about 0.1 eV, so beside a steep edge they take in its tail.", "The rest of the states lies in shells that aren't named, such as most elements' outer s, or in no orbital, as between the atoms. Most metals' empty p shells aren't projected on, so their neighbours' counts and shares take in part of that weight."], "structure": {"cell": {"a": 8.441, "c": 2.766}, "sites": [["Ni", "2c", 0, 0.5, 0.5], ["Ni", "8j", 0.0665, 0.2136, 0.5], ["Cu", "4g", 0.1782, 0.6782, 0], ["Si", "2a", 0, 0, 0], ["B", "4g", 0.3747, 0.8747, 0]], "relaxed_in": "r²SCAN", "starting_structure": "a calculated one from the Alexandria database"}, "values": {"filled_shells": {"Ni 3d": {"electrons_per_atom": 8.9, "centre_eV": -2.57, "lower_mark_eV": -4.9, "upper_mark_eV": -1.0}, "Cu 3d": {"electrons_per_atom": 9.7, "centre_eV": -2.9, "lower_mark_eV": -4.4, "upper_mark_eV": -1.5}, "Si 3p": {"electrons_per_atom": 3.1, "centre_eV": -4.99, "lower_mark_eV": -8.7, "upper_mark_eV": -1.3}, "B 2p": {"electrons_per_atom": 2.7, "centre_eV": -5.12, "lower_mark_eV": -7.8, "upper_mark_eV": -1.9}}, "states_at_the_fermi_level_per_eV_per_atom": 0.41, "mean_states_per_eV_per_atom_in_ranges_from_the_fermi_level": {"−1.5 to 0 eV": 0.96, "−0.3 to 0 eV": 0.43, "0 to 0.3 eV": 0.36, "0 to 1.5 eV": 0.33}, "shares_at_the_fermi_level_percent": {"Ni 3d": 61, "B 2p": 13, "Si 3p": 7, "Cu 3d": 5, "the rest": 13}, "states_at_the_fermi_level_per_eV_per_atom_of_its_element": {"Ni 3d": 0.5, "Cu 3d": 0.11, "Si 3p": 0.28, "B 2p": 0.28}}, "ground_state": {"method": "r²SCAN", "program": "our DFT code", "energy_above_hull_meV_per_atom": 82, "magnetic_order": "none"}, "notes_on_the_results": {"notes": ["Within 1.5 eV of the Fermi level the density of states, per eV and atom and averaged over about 0.1 eV, is highest (2.51) at −1.30 eV. It stays above half of that from −2.58 to −1.07 eV, which reaches beyond those 1.5 eV. Within 1.5 eV of the Fermi level it is lowest (0.19) at the upper end of that range."]}, "run_times": {"this_property": ["Our DFT code, r²SCAN single point with density of states (20 atoms, 325 k-points, 1,536-point k-mesh for the density of states): 1.7 min on 16 vCPUs (Intel Xeon)."]}}